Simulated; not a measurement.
{"formula": "Ni3Ga", "space_group": "P6_3/mmc", "property": "relaxed structure and formation energy", "method": {"name": "r²SCAN", "program": "dft", "known_error": "On magnetic metals in our tests, it missed measured formation enthalpies by 0.08 eV per atom and volumes by 2% on average. Its competing phases and elements may have used any of our builds. Put on one zero, their energies agreed within 0.13 meV per atom in nine of ten, but about one magnetic run in fifty ended in another state."}, "notes": ["A learned potential took the relaxation's first steps, and DFT finished it. No distortion of lower symmetry was looked for, except any that an order of spins or orbitals brings, so the crystal may be unstable against one.", "The hull is built from a list of measured and predicted phases of these elements, in the same method. Most of those were relaxed by a learned potential and then loosely by DFT, which in a few left the potential's cell as it was.", "In our tests the cohesive energies of 22 transition metals missed by 0.4 eV per atom on average, and a compound carries its elements' errors in proportion.", "The states at the Fermi level are averaged over about 0.1 eV.", "The formation energy is relative to ferromagnetic fcc Ni and α-Ga.", "The relaxed crystal is itself among the listed phases, one from the Materials Project."], "caution": "Some of these results are doubtful; see the notes after them.", "structure": {"cell": {"a": 5.038, "c": 4.038}, "sites": [["Ni", "6h", 0.8358, 0.6716, 0.25], ["Ga", "2c", "1/3", "2/3", 0.25]], "relaxed_in": "r²SCAN", "before_relaxation": {"source": "a calculated one from the Open Quantum Materials Database", "space_group": "P6_3/mmc", "cell": {"a": 5.091, "c": 4.087}, "sites": [["Ni", "6h", 0.8356, 0.6712, 0.25], ["Ga", "2c", "1/3", "2/3", 0.25]]}}, "values": {"formation_energy_eV_per_atom": -0.264, "energy_above_hull_meV_per_atom": 14, "cohesive_energy_eV_per_atom": 4.46, "band_gap_eV": 0.0, "states_at_fermi_level_per_eV_per_atom": 0.69, "unenhanced_sommerfeld_coefficient_mJ_per_K2_per_mol_of_atoms": 1.63, "density_g_per_cm3": 9.2, "volume_Å3_per_atom": 11.09, "magnetic_order": "antiferromagnetic", "kind_of_order_is_decided_in_this_method": false, "net_moment_μB_per_formula_unit": 0.0, "dimensions_of_bonding": 3, "is_polar": false, "nearest_neighbours_Å": {"Ni–Ni": 2.48, "Ni–Ga": 2.5}, "neighbours": {"Ni": "8 Ni (6 at 2.48 and 2 at 2.56 Å) and 4 Ga (2 at 2.50 and 2 at 2.52 Å) [anticuboctahedron]", "Ga": "12 Ni (6 at 2.50 and 6 at 2.52 Å) [anticuboctahedron]"}, "shortest_distances_of_other_pairs_Å": {"Ga–Ga": 3.54}, "lowest_mixture_of_other_formulas": [{"formula": "Ni5Ga2", "space_group": "Pnma", "share_of_atoms": 0.875, "formation_energy_eV_per_atom": -0.291, "structure_is_by_analogy": true}, {"formula": "Ni", "share_of_atoms": 0.125}], "energy_above_that_mixture_meV_per_atom": -9}, "measured": ["Measured on Ni3Ga (Cu3Au type, Pm-3m): Sommerfeld coefficient 6 mJ/(K²·mol of atoms).", "Measured on Ni3Ga (Cu3Au type, Pm-3m): band gap 0 eV (a metal, no gap).", "Measured on Ni3Ga (Pm-3m): saturation moment per atom 0.122 μB (doped with 1 at.% Fe; printed per Fe atom, magnetization)."], "notes_on_the_results": {"notes": ["The crystal lies 14 meV per atom above another structure of this formula, one from the Materials Project in space group Pm-3m. That structure has a formation energy of −0.278 eV per atom and 11.1 Å³ per atom, and is listed with 4 atoms in its primitive cell. On its own mesh of k-points, that structure's gap is zero in r²SCAN. The Materials Project or the COD lists a sample in that space group.", "The magnetic order is undecided, since the lowest states are too close to rank with confidence. DFT often gives a metal weak moments that the real one lacks, so this one's may not be real.", "In its magnetic order, a distortion strains the crystal by up to 0.3%, which is averaged out in the structure that is given."]}, "run_times": {"relaxation_and_ground_state": ["The learned potential PET-OMat, first guess at the structure, which DFT may not use (8 atoms): 7 s on 4 vCPUs (AMD EPYC).", "r²SCAN single point, 12 runs (8 atoms): from 9 s (640 k-points, light settings) to 69 s (640 k-points, spin-polarised, light settings) on 4 vCPUs (Intel Xeon), summing to 7.5 min.", "r²SCAN single point, 5 runs (16 atoms, spin-polarised): from 10 s (320 k-points, light settings) to 26 s (384 k-points, light settings) on 16 vCPUs, summing to 84 s.", "r²SCAN relaxation, 2 runs (spin-polarised, 5 steps): 10 s (8 atoms, 576 k-points) and 31 s (16 atoms, 210 k-points) on 16 vCPUs.", "r²SCAN single point (8 atoms, 640 k-points, spin-polarised, light settings): 1.7 min on 16 vCPUs (AMD EPYC).", "r²SCAN single point with band energies (16 atoms, 600 k-points, bands at 236 k-points, spin-polarised): 35 s on 16 vCPUs (AMD EPYC).", "Together these used 1.7 vCPU-hours."]}}